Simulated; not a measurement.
{"formula": "Ca2AsH", "space_group": "P4/nmm", "property": "spin–orbit splittings at the band edges", "method": {"name": "r²SCAN with spin–orbit coupling", "program": "dft", "known_error": "In our tests on 11 semiconductors with no atom heavier than tellurium, r²SCAN's split-off energies were typically 5% under the measured ones (in Carrier and Wei, arXiv:cond-mat/0403409), while its gaps are usually too narrow, and its spin splittings have had only one test against measurement (Sakano et al., arXiv:1205.3005)."}, "notes": ["The bands, and so the gap, were made self-consistent with spin–orbit coupling, with no atom moved.", "The crystal has an inversion, which with time reversal keeps every level twofold, so no band's spins are split.", "The remaining notes are on the crystal's structure and ground state.", "The gap in r²SCAN is typically 20 to 30% too narrow, by our tests."], "values": {"r²SCAN_gap_without_the_coupling_eV": 1.18, "r²SCAN_gap_with_the_coupling_eV": 1.16, "valence_top_at": "Z", "conduction_bottom_at": "M", "valence_spin_splitting_meV": 0, "valence_spin_splitting_coefficient_α_eV_Å": 0, "conduction_spin_splitting_meV": 0, "conduction_spin_splitting_coefficient_α_eV_Å": 0}, "structure": {"origin_choice": 2, "cell": {"a": 4.401, "c": 8.214}, "sites": [["Ca", "2a", 0.75, 0.25, 0], ["Ca", "2c", 0.25, 0.25, 0.359], ["As", "2c", 0.25, 0.25, 0.7239], ["H", "2c", 0.25, 0.25, 0.0885]], "relaxed_in": "r²SCAN", "starting_structure": "a calculated one from the Alexandria database"}, "ground_state": {"method": "r²SCAN", "program": "dft", "energy_above_hull_meV_per_atom": 21, "magnetic_order": "none"}, "notes_on_the_results": {"notes": ["Without the coupling, neither edge is a threefold level that lies clear of the other bands, so no split-off energy is given.", "The remaining notes are on the crystal's structure and ground state.", "The crystal lies 21 meV per atom above another structure of this formula, one built by analogy with a form of Ti₂AsH, in space group Cmcm."]}, "run_times": {"this_property": ["r²SCAN+SOC single point with band energies (8 atoms, 75 k-points, with a search for the band edges over many further k-points): 6 s on 16 vCPUs (AMD EPYC)."]}}